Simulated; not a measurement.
{"formula": "Sr2Cu2Sn", "space_group": "Immm", "property": "plasma frequency and Fermi velocity", "method": {"name": "r²SCAN", "program": "The DFT code and BoltzTraP2 26.3.1", "known_error": "In our tests on 28 metals, its plasma frequencies missed the measured ones by 13% in the median and were mostly too high, most of all in the magnets Fe and FeSn, at 1.7 and 2.6 times the measured."}, "notes": ["BoltzTraP2 interpolated the bands from 724 irreducible k-points. The sums over the Fermi surface are at 300 K, without spin–orbit coupling. The plasma frequency is Drude's, unscreened. All electrons are taken to have one mean free path λ, which isn't calculated. Correlations that make electrons heavier are left out."], "structure": {"cell": {"a": 4.59, "b": 5.828, "c": 9.293}, "sites": [["Sr", "4i", 0, 0, 0.2989], ["Cu", "4g", 0, 0.2821, 0], ["Sn", "2b", 0, 0.5, 0.5]], "relaxed_in": "r²SCAN", "starting_structure": "a calculated one from the Alexandria database"}, "values": {"plasma_frequency_eV": 2.72, "rms_fermi_velocity_1e5_m_per_s": 5.23, "resistivity_times_mean_free_path_1e-16_ohm_m2": 37.3, "lowest_plasma_frequency_eV": 2.34, "highest_plasma_frequency_eV": 3.01, "resistivity_times_mean_free_path_along_best_axis_1e-16_ohm_m2": 35.1, "resistivity_times_mean_free_path_along_worst_axis_1e-16_ohm_m2": 41.5}, "ground_state": {"method": "r²SCAN", "program": "dft", "energy_above_hull_meV_per_atom": 123, "magnetic_order": "none"}, "notes_on_the_results": {"notes": ["The plasma frequency is 3.01 eV along b, 2.77 along a and 2.34 along c, with a root mean square of 2.72. On their own k-mesh, these sums have 0.26 states per eV and atom at the Fermi level.", "The resistivity times λ is 35.1 × 10⁻¹⁶ Ω m² along a, 36.0 along b and 41.5 along c, with a harmonic mean of 37.3."]}, "run_times": {"this_property": ["r²SCAN single point with band energies, 2 runs (5 atoms, 432 k-points): 17 s (bands at 110 k-points) and 34 s (bands at 298 k-points) on 4 vCPUs.", "r²SCAN single point with band energies, 3 runs (5 atoms, 432 k-points): from 9 s (bands at 724 k-points) to 10 s (bands at 320 k-points) on 16 vCPUs, summing to 29 s.", "BoltzTraP2, band interpolation and Boltzmann transport, 3 runs (5 atoms, 4 bands): from 5 s (298 irreducible k-points) to 7 s (724 irreducible k-points) on 4 vCPUs (AMD EPYC), summing to 18 s.", "Together these used 12 vCPU-minutes."]}}